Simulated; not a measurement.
{"formula": "NaCl3", "space_group": "Pnma", "property": "Seebeck coefficient against doping and temperature", "of": {"carriers": "holes"}, "method": {"name": "Boltzmann equation at a constant relaxation time, on r²SCAN's bands with spin–orbit coupling", "program": "The DFT code and BoltzTraP2 26.3.1", "known_error": "In our only tests with gaps over 1 eV in r²SCAN, on three oxides and TiCoSb, whose gaps reach 2.2 eV, it fell short of all 14 measured coefficients, typically by a third. Our checks add no k-points between the lines that a note describes, so a value can occasionally be off by several times what they show, above all where many bands cross near an edge, as in a supercell."}, "notes": ["Each mass is that of one parabolic band with as many holes and the same conductivity or Seebeck coefficient.", "The values without an axis are for grains of all orientations side by side.", "While one sign of carrier conducts, the coefficient depends on how the relaxation time changes with energy, and not on its length. The second set of values has scattering in proportion to the density of states, which in doped crystals missed measurements by more, nearly always falling short, and sometimes had the wrong sign.", "Doping only moves the Fermi level in the static crystal's bands, which is crude at 10²¹ per cm³. Phonon drag and polarons are left out, and whether the crystal can be so doped or so heated isn't calculated.", "The remaining notes are on the crystal's structure and ground state.", "DFT overbinds the Cl₃⁻ ion. In our test of the free ion, Cl⁻ and Cl₂ bind by 1.07 eV in CCSD(T), but by 1.50 in r²SCAN and 1.29 in HSE06. So a crystal that holds it can seem more stable than it is, by about that difference for each ion. In our tests on three salts of Br₃⁻ and I₃⁻, which are measured from the solid halogens, r²SCAN and HSE06 differed by under 0.1 eV, against 0.6 to 0.7 for those of F₃⁻.", "The gap of a halide in r²SCAN is typically 25 to 35% too narrow, by our tests."], "caution": "Some of these results are doubtful; see the notes after them.", "structure": {"cell": {"a": 8.424, "b": 5.596, "c": 8.096}, "sites": [["Na", "4c", 0.1832, 0.25, 0.0594], ["Cl", "4c", 0.1219, 0.25, 0.552], ["Cl", "4c", 0.3592, 0.25, 0.363], ["Cl", "4c", 0.417, 0.25, 0.7919]], "relaxed_in": "r²SCAN", "starting_structure": "a calculated one from the Open Quantum Materials Database"}, "values": {"net_doping_per_cm3": [1e+18, 1e+19, 1e+20, 1e+21], "seebeck_coefficient_microvolt_per_K": {"300 K": [747, 549, 352, 165], "600 K": [835, 637, 438, 244], "900 K": [879, 680, 482, 285]}, "seebeck_coefficient_with_scattering_by_density_of_states_microvolt_per_K": {"300 K": [696, 498, 300, 106], "600 K": [789, 591, 393, 199], "900 K": [846, 647, 449, 254]}, "seebeck_coefficient_by_axis_microvolt_per_K": {"a": {"300 K": [752, 553, 356, 167], "600 K": [825, 627, 429, 232], "900 K": [863, 664, 466, 268]}, "b": {"300 K": [727, 529, 331, 146], "600 K": [824, 626, 428, 235], "900 K": [870, 672, 473, 277]}, "c": {"300 K": [795, 597, 399, 208], "600 K": [894, 695, 497, 302], "900 K": [936, 737, 539, 342]}}, "conductivity_over_relaxation_time_1e18_per_ohm_m_s": {"300 K": [0.0041, 0.041, 0.41, 3.4], "600 K": [0.0023, 0.023, 0.23, 2.1], "900 K": [0.0017, 0.017, 0.17, 1.6]}, "conductivity_over_relaxation_time_by_axis_1e18_per_ohm_m_s": {"a": {"300 K": [0.007, 0.07, 0.69, 6.0], "600 K": [0.0038, 0.038, 0.38, 3.5], "900 K": [0.0027, 0.027, 0.27, 2.5]}, "b": {"300 K": [0.0042, 0.042, 0.41, 3.2], "600 K": [0.0021, 0.021, 0.2, 1.8], "900 K": [0.0015, 0.015, 0.15, 1.4]}, "c": {"300 K": [0.0012, 0.012, 0.12, 1.1], "600 K": [0.00099, 0.0099, 0.099, 0.97], "900 K": [0.00097, 0.0097, 0.097, 0.96]}}, "fermi_level_below_the_valence_band_top_eV": {"300 K": [-0.17, -0.11, -0.05, 0.02], "600 K": [-0.41, -0.29, -0.17, -0.04], "900 K": [-0.66, -0.48, -0.3, -0.12]}, "conductivity_mass_in_electron_masses": {"300 K": [6.8, 6.8, 6.9, 8.3], "600 K": [12, 12, 12, 13], "900 K": [17, 17, 17, 17]}, "seebeck_mass_in_electron_masses": {"300 K": [7.2, 7.1, 7.1, 7.0], "600 K": [7.0, 7.0, 7.0, 7.0], "900 K": [6.6, 6.6, 6.6, 6.5]}, "highest_power_factor_over_relaxation_time_1e10_W_per_m_K2_s": {"300 K": 9.4, "600 K": 13, "900 K": 13}, "doping_at_that_power_factor_per_cm3": {"300 K": 8e+20, "600 K": 1e+21, "900 K": 1e+21}, "seebeck_coefficient_at_that_power_factor_microvolt_per_K": {"300 K": 179, "600 K": 244, "900 K": 285}, "gap_of_these_bands_eV": 2.92}, "ground_state": {"method": "r²SCAN", "program": "dft", "energy_above_hull_meV_per_atom": 72, "magnetic_order": "none"}, "notes_on_the_results": {"notes": ["The holes are so heavy that they may hop rather than move in bands, which the calculation assumes.", "The bands have a gap of 2.92 eV, against a gap of 2.93 eV without spin–orbit coupling.", "Within 0.3 eV of their top, the valence bands have maxima at the zone-boundary point k = (0, 0, 0.5) (one valley, shared by 2 bands), at the zone-boundary point k = (0, 0.5, 0.5) (one valley, 0.07 eV lower), at the zone-boundary point k = (0.5, 0.5, 0.5) (one valley, shared by 2 bands, 0.12 eV lower), at a point near k = (0, 0.19, 0.25) (one valley, 0.12 eV lower) and further off at other points. Here k is in the reciprocal axes of the conventional cell. Valleys with a barrier of under 15 meV between them count as one. Where two bands cross, the interpolation can make the crossing look like a valley.", "The sums count the calculated bands' states within 1.2 eV of the band edges, with BoltzTraP2's limit on the Fermi function's argument (fd._FD_XMAX) set to 60. For the second set, our script finds the mean squared velocity at each energy in bins of 0.005 meV, on up to eight randomly shifted k-meshes.", "BoltzTraP2 interpolated the bands from 224 k-points that symmetry leaves distinct, and misses further points near the edges by about 1 meV. The crystal's lattice planes lie up to 8.4 Å apart, so each k-point near a band edge was put on a line of 12 across the zone, at right angles to those planes. As a check, the sums were repeated with lines of half as many, and with a Fourier series that is smoother from one line to the next, each time with other random shifts. That changes the given tables of Seebeck coefficients and conductivities by 3% or less, with a coefficient's size taken as at least 86 μV/K and at most 500.", "The highest power factor is sought among the dopings of 10¹⁷ to 10²¹ per cm³ that give the coefficient the carriers' own sign, and leave the Fermi level within 0.5 eV of the gap. At 600 and 900 K it is still rising at one of those limits.", "The remaining notes are on the crystal's structure and ground state.", "Another structure of this formula, one from OQMD in space group R-3m, lies 13 meV per atom below the crystal."]}, "run_times": {"this_property": ["r²SCAN+SOC single point with band energies, 2 runs (16 atoms, 24 k-points): 14 s (bands at 75 k-points) and 21 s (bands at 30 k-points) on 16 vCPUs.", "r²SCAN+SOC single point with band energies (16 atoms, 24 k-points, bands at 157 k-points): 90 s on 16 vCPUs (Intel Xeon).", "BoltzTraP2, band interpolation and Boltzmann transport, 3 runs (16 atoms, 20 bands): from 29 s (224 irreducible k-points) to 37 s (119 irreducible k-points) on 4 vCPUs (Intel Xeon), summing to 1.7 min.", "BoltzTraP2, band interpolation and search for valleys (16 atoms, 20 bands, 73 irreducible k-points): 3 s on 4 vCPUs (AMD EPYC).", "Together these used 40 vCPU-minutes."]}}